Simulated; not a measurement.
{"formula": "AuRhS2", "space_group": "R-3m", "property": "lattice thermal conductivity", "of": {"temperature_K": 300}, "method": {"name": "the phonons' Boltzmann equation with three-phonon, four-phonon and isotope scattering, and wave-like tunnelling between branches, on forces from r²SCAN", "program": "The DFT code, phono3py 4.13 and FourPhonon 1.3, with our own scripts for the force constants", "known_error": "In our test of r²SCAN near 300 K on 44 crystals that are bonded in three dimensions, it lay typically 13% above single crystals' measured values and 50% above polycrystals', and one in ten was off by a factor of 2."}, "notes": ["The conductivity is a mean over directions, for the perfect lattice as it is at 0 K, whether or not that survives to this temperature.", "The force constants were fitted to the forces in 108 randomly displaced supercells, with Born charges found by perturbation theory with r²SCAN.", "The strongest bonds set the cubic forces' share, which says little of a loosely held atom.", "The carriers' medians are weighted by the heat that each mode carries, and that of the free path needn't be the product of the other two. These medians follow whichever modes still carry the heat, so more scattering can raise them.", "Branches are counted from the lowest at each wavevector.", "The phonons' mesh has 3,969 wavevectors, and a listed mode's share of the heat is that of all its equivalent wavevectors together. The modes nearest Γ also stand for the longer waves that the mesh misses, so their shares, and those of the lowest frequencies, depend on the mesh. The four-phonon rates are sampled at random, so the lifetime and share of a mode that is scattered mostly that way can be far off.", "The grains' walls are taken to scatter every phonon. The values by axis within one grain include tunnelling.", "The crystal is taken as perfectly ordered, and any mixing of its elements on one kind of site, as in a solid solution, would usually lower the conductivity, and greatly if their masses differ widely.", "Wavevectors q are in the reciprocal axes of the conventional cell.", "The values leave out spin–orbit coupling."], "caution": "Some of these results are doubtful; see the notes after them.", "values": {"conductivity_W_per_m_K": 28, "conductivity_by_axis_W_per_m_K": {"a": 28, "b": 28, "c": 29}, "isotopically_pure_conductivity_W_per_m_K": 29, "conductivity_in_100_nm_grains_W_per_m_K": 13, "conductivity_by_axis_within_one_100_nm_grain_W_per_m_K": {"a": 14, "b": 14, "c": 12}, "frequency_below_which_heat_is_carried_in_100_nm_grains_cm-1": {"50%": 106, "90%": 197}, "percent_of_heat_by_the_lowest_three_branches_in_100_nm_grains": 40, "lattice_thermal_diffusivity_mm2_per_s": 15, "isochoric_heat_capacity_MJ_per_m3_K": 1.91, "heat_carriers": {"median_free_path_nm": 84, "median_speed_km_per_s": 2.7, "median_lifetime_ps": 30, "percent_of_heat_capacity_that_carries_half_the_heat": 3.0}, "frequency_below_which_heat_is_carried_cm-1": {"50%": 75, "90%": 171}, "percent_of_heat_by_frequency_cm-1": {"0 to 25": 16, "25 to 50": 25, "50 to 75": 9, "75 to 100": 15, "100 to 125": 10, "125 to 150": 8, "150 to 175": 8, "175 to 200": 4, "200 to 225": 3, "over 225": 3}, "percent_of_heat_by_branch": {"1": 16, "2": 14, "3": 30, "4": 19, "5": 14, "6": 6, "7 to 12": 2}, "modes_that_carry_the_most_heat": [{"branch": 1, "at": "q = (1/21, 0, 0)", "equivalent_wavevectors": 6, "frequency_cm-1": 9, "speed_km_per_s": 1.8, "lifetime_ps": 1700, "percent_of_heat": 2.7}, {"branch": 3, "at": "q = (0, 1/21, 1/3)", "equivalent_wavevectors": 6, "frequency_cm-1": 38, "speed_km_per_s": 5.6, "lifetime_ps": 190, "percent_of_heat": 2.7}, {"branch": 3, "at": "q = (1/21, 0, 0)", "equivalent_wavevectors": 6, "frequency_cm-1": 21, "speed_km_per_s": 3.8, "lifetime_ps": 340, "percent_of_heat": 2.4}, {"branch": 3, "at": "q = (0, 0, 1/3)", "equivalent_wavevectors": 2, "frequency_cm-1": 34, "speed_km_per_s": 6.2, "lifetime_ps": 310, "percent_of_heat": 2.4}, {"branch": 3, "at": "q = (1/21, 0, 1/3)", "equivalent_wavevectors": 6, "frequency_cm-1": 37, "speed_km_per_s": 5.7, "lifetime_ps": 140, "percent_of_heat": 2.1}, {"branch": 1, "at": "q = (1/21, 0, 1/3)", "equivalent_wavevectors": 6, "frequency_cm-1": 16, "speed_km_per_s": 2.3, "lifetime_ps": 750, "percent_of_heat": 1.8}, {"branch": 2, "at": "q = (1/21, 0, 0)", "equivalent_wavevectors": 6, "frequency_cm-1": 12, "speed_km_per_s": 2.3, "lifetime_ps": 650, "percent_of_heat": 1.7}, {"branch": 3, "at": "q = (1/21, 1/21, 1/3)", "equivalent_wavevectors": 12, "frequency_cm-1": 44, "speed_km_per_s": 4.5, "lifetime_ps": 84, "percent_of_heat": 1.2}], "heat_capacity_weighted_anharmonic_linewidth_percent_of_frequency": 0.61, "cubic_forces_at_classical_thermal_displacements_percent_of_harmonic": 14, "four_phonon_percent_of_heat_carrying_phonons_scattering": 22, "tunnelling_percent_of_conductivity": 0}, "structure": {"cell": {"a": 3.548, "c": 20.897}, "sites": [["Au", "3a", 0, 0, 0], ["Rh", "3b", 0, 0, 0.5], ["S", "6c", 0, 0, 0.1099]], "relaxed_in": "r²SCAN", "starting_structure": "a calculated one from the Open Quantum Materials Database"}, "ground_state": {"method": "r²SCAN", "program": "dft", "energy_above_hull_meV_per_atom": 0, "magnetic_order": "none"}, "notes_on_the_results": {"notes": ["The conductivity would be 70% higher without four-phonon scattering, and unchanged in the relaxation-time approximation. The rise without four-phonon scattering is more than those collisions' share suggests, partly since it rests on modes with little other scattering, which are sampled coarsely.", "Our own correction for the longest sound waves, which phono3py's mesh samples poorly, gives 8% of the conductivity.", "By the fitted force constants, the lowest optical mode at Γ is 83 cm⁻¹, moving the atoms mostly perpendicular to c, with 45% of its kinetic energy on Au, 40% on Rh and 14% on S; and the lowest mode of the waves that double the cell, at q = (0, 1/2, 1), is 20 cm⁻¹, moving the atoms mostly perpendicular to c, with 98% of its kinetic energy on Au. Under 40 cm⁻¹ the fit can be off by tens of cm⁻¹, and can hide a weak instability. A mode can be low because its atoms are heavy, so these shares needn't show which atom is held most loosely.", "A separate calculation of its harmonic spectrum, by frozen waves, found no imaginary mode at its own wavevectors.", "The remaining notes are on the crystal's structure and ground state.", "At its size, the gap in r²SCAN is typically 20 to 40% too narrow, by our tests, and can be under half the real one."]}, "run_times": {"this_property": ["Drawing of randomly displaced supercells: 1 s on 4 vCPUs (AMD EPYC).", "r²SCAN single point, 106 runs: from 7 s (16 atoms, 18 k-points) to 28 s (28 atoms, 18 k-points) on 4 vCPUs (AMD EPYC), summing to 31 min.", "r²SCAN single point, 6 runs: from 9 s (28 atoms, 20 k-points) to 17 s (32 atoms, 24 k-points) on 16 vCPUs (AMD EPYC), summing to 78 s.", "r²SCAN DFPT permittivity and Born charges with their ground state (4 atoms, 338 k-points, further k-points of its own for the field's response): 35 s on 4 vCPUs (AMD EPYC).", "phono3py and FourPhonon, phonon Boltzmann transport with three-phonon scattering and randomly sampled four-phonon processes, after a fit of force constants to given forces (4 atoms, 3,969 three-phonon q-points): 4.3 min on 16 vCPUs (Intel Xeon).", "Together these used 3.6 vCPU-hours."]}}